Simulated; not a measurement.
{"formula": "K2CeAg2Se4", "space_group": "C2/m", "property": "orbital make-up of the electronic states", "method": {"name": "r²SCAN+rVV10, with Löwdin's projections of the states", "program": "our DFT code", "known_error": "In our tests on 61 crystals, our DFT code and VASP agreed within 0.05 eV on a centre and 1 point on a share nine times in ten, but another choice of orbitals often changes a share by 10 to 60% of itself, and typically moves a centre by 0.1 eV, or by 0.3 for an early metal's d and 0.7 for a metal's p."}, "notes": ["Our DFT code projects the states on free atoms' orbitals, made orthogonal by Löwdin's method, and our own script averages over energy, so counts and shares are approximate.", "A shell's centre is the mean energy of the middle 80% of its filled states, over all its element's atoms, and its marks are the means around their 10% and 90% points. Its count includes its share of the bonds, so a formally empty shell has one too.", "Energies are from the valence-band top, and states are counted down to −12 eV, or −17 for K 3p, Ce 5d and Se 4p. A shell may have gaps between its marks, so its centre is a mean and needn't be a level. Weight in a distant band can pull a mark far out, and the centre too.", "The shares of the highest filled and the lowest empty state are means over any states that are degenerate with them. Those within 0.3 eV can differ, since a flatter band nearby can outweigh that state.", "The rest of the states lies in shells that aren't named, such as most elements' outer s, or in no orbital, as between the atoms. Most metals' empty p shells aren't projected on, so their neighbours' counts and shares take in part of that weight.", "The d shell of Ce is wide enough to take in part of the neighbours' states, so its weight in the filled states can be too high.", "These states are calculated without spin–orbit coupling, which would split Ce 4f and Se 4p.", "The remaining notes are on the crystal's structure and ground state.", "r²SCAN leaves the 4f electron of trivalent Ce at the Fermi level, which can make an insulator a metal. A partly filled 4f shell has several states in r²SCAN, and a calculation can end in one that is up to 0.1 eV per atom above the lowest.", "r²SCAN+rVV10 puts Cu's and Ag's filled d levels too high, so such a compound's gap is typically 0.6 to 1.1 eV too narrow, and can close."], "caution": "The crystal's structure or ground state is in some doubt; see the notes after the results.", "values": {"filled_shells": {"K 3p": {"electrons_per_atom": 6.0, "centre_eV": -13.87, "lower_mark_eV": -14.0, "upper_mark_eV": -13.7}, "Ag 4d": {"electrons_per_atom": 9.8, "centre_eV": -3.87, "lower_mark_eV": -4.7, "upper_mark_eV": -1.8}, "Ce 5d": {"electrons_per_atom": 2.2, "centre_eV": null, "lower_mark_eV": null, "upper_mark_eV": -1.4}, "Ce 4f": {"electrons_per_atom": 1.1, "centre_eV": -1.08, "lower_mark_eV": -2.1, "upper_mark_eV": -0.5}, "Se 4p": {"electrons_per_atom": 4.8, "centre_eV": -2.23, "lower_mark_eV": -4.3, "upper_mark_eV": -0.8}}, "shares_within_0.3_eV_of_the_valence_band_top_percent": {"Se 4p": 65, "Ag 4d": 20, "Ce 4f": 10, "Ce 5d": 3, "the rest": 2}, "shares_within_0.3_eV_of_the_conduction_band_bottom_percent": {"Ce 4f": 96, "Se 4p": 2, "Ce 5d": 1, "the rest": 1}, "shares_of_the_highest_filled_state_percent": {"Se 4p": 60, "Ce 4f": 22, "Ag 4d": 17, "the rest": 1}, "shares_of_the_lowest_empty_state_percent": {"Ce 4f": 99, "the rest": 1}}, "structure": {"cell": {"a": 15.303, "b": 4.236, "c": 7.865, "beta": 110.47}, "sites": [["K", "4i", 0.1346, 0, 0.5714], ["Ag", "4i", 0.318, 0, 0.0139], ["Ce", "2a", 0, 0, 0], ["Se", "4i", 0.1968, 0, 0.2046], ["Se", "4i", 0.4901, 0, 0.2447]], "relaxed_in": "r²SCAN+rVV10", "starting_structure": "a calculated one from the Alexandria database"}, "ground_state": {"method": "r²SCAN+rVV10", "program": "our DFT code", "energy_above_hull_meV_per_atom": 0, "magnetic_order": "none"}, "notes_on_the_results": {"notes": ["Part of Ce 5d lies far down, among the s bands, which pull its lower mark down to −11.4 eV, and can pull its centre too, which comes out at −3.47 eV, so neither is given as a value.", "The highest energy at which K 3p holds most of the states is −13.74 eV, and the next band begins 0.75 eV above that.", "The remaining notes are on the crystal's structure and ground state.", "Its Ce comes out tetravalent, with no moment, which is doubtful in a compound without N, O, F or Cl: in our tests Ce was trivalent in all 30 such compounds that had a gap and a measured structure, though most of their formulas ask for that. So the real crystal, if it exists, may have moments on Ce, and then a narrower gap or none, whatever the method's usual error."]}, "run_times": {"this_property": ["Our DFT code, r²SCAN+rVV10 single point with density of states (9 atoms, 196 k-points, 1,568-point k-mesh for the density of states): 33 s on 16 vCPUs (AMD EPYC)."]}}